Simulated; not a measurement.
{"film": "amorphous In–Ga–Zn oxide (In:Ga:Zn = 3:1:2)", "defect": "one H in an oxygen vacancy", "series": "Single H atoms in oxygen vacancies in amorphous In–Ga–Zn oxide (In:Ga:Zn = 3:1:2), from site to site", "method": "Plane-wave PAW DFT in our DFT code, at the one k-point (¼, ¼, ¼) and at the film's own fixed lattice. r²SCAN found the structures, with the middle of a smooth cutoff at 330 eV in the searches and then at 540 eV. HSE06, DD-PBE0 and HISS are single points at those structures, at 510 eV. DD-PBE0 has 1/ε∞ = 0.26 of exact exchange, by the film's calculated ε∞, and HISS is a double range-separated hybrid. An even number of electrons was relaxed without spin, and then tested for a lower magnetic state in r²SCAN, but in the hybrids only at saddles with a narrow gap. \"HSE06, relaxed\" is no single point, but has each structure converged again in HSE06. At each charge DFT relaxed starting structures about the site, and for a full shell that stayed there a learned potential proposed more. The lowest form at the site was taken, which needn't be the lowest in the cell. Where hops were searched, it then settled, step by step, into any lower minimum that it reaches with its electrons kept, either over less than 0.2 eV or, if that minimum is no hop away, by a way no higher than its lowest hop. Values are for the settled form unless they say otherwise. Only forms with the H on metal were searched, and a hydroxyl beside trapped electrons may lie lower. Further electrons count as the defect's if a metal within 4.2 Å of the H has a good share of them, so their trap may be a new bond beside it. Some starts at −1 moved metals or an O by 1 to 3 Å to make room for one, and how fast such a form arises is unknown. The learned potential followed up only the first round of those starts, and only where that gave a new or lower form. A formation energy has the Fermi level at the conduction edge, counts O from ½O₂ and H from ½H₂ at rest, and has Kumagai and Oba's correction for a charge's images. A level (q/q′) is the Fermi level at which those charges tie. Levels are counted from the same method's conduction edge in the perfect cell, with its atoms at rest, so a negative one is in the gap and a positive one in the band. That edge is at Γ, from a 2×2×2 mesh. Electrons that spread over more than a quarter of the atoms are the band's, and give no value. Atoms' shares and charges, lengths and harmonic wavenumbers are r²SCAN's. A free energy adds the ideal gas and three modes for each atom that comes or goes, and no other change in the film's vibrations or edges. To see whether the glass itself had relaxed, each full shell's form was undone, with any missing O put back in the best of up to 25 holes. A form one hop away wasn't, and may include such a gain. It's the end of one of the lowest few hops, and others may end lower. In, Ga and Zn count as bonded to O within 2.65, 2.35 and 2.5 Å, and to H within 2.45, 2.2 and 2.25. A bond to O is broken or made if it passes that by 0.15 Å on both sides. Coordinates are in Å from the O, the vacant site, the H or the middle of two H.", "film's_making": "The film is modelled by 7 cubic, periodic and stoichiometric cells of 168 atoms, with no surface and no hydrogen of their own. A learned potential cooled each from a melt, at 10 K/ps from 1,900 to 700 K, at no pressure. 1 more of this film's cells was dropped for beginning to crystallise. r²SCAN relaxed the cells to zero pressure, though a cube keeps a shear stress of about 1 GPa, and aged them: it put a vacancy (neutral, and +2) or a proton at each O, or a hydride beside each metal atom, relaxed, undid that and relaxed again, and kept any form that was over 0.04 eV lower with no O–O or metal–metal bond. A wider search can still find lower ones. A sputtered or ALD film isn't made so, and its structure may differ.", "known_errors": "At 34 sites r²SCAN's search was repeated with twice the effort and another seed. Of their 60 forms, 49 kept their energy within 0.05 eV. Seven came out lower, by up to 0.4 eV (about 30% of r²SCAN's gap), and four higher, by up to 0.75. Forms in five compositions were relaxed again in cells eight times as large, in r²SCAN at the lower cutoff and with no new search. Some bare vacancies then gave their electrons to the band, and fell by 0.4 to 1.5 eV (30% of r²SCAN's gap or more), so the small cell can hold forms that a film wouldn't. They were all three neutral ones whose filled level lay within 0.3 eV of the conduction edge, three of 13 from there to 0.7, and seven of nine at +1 within 0.6, but none of 13 deeper forms. With electrons kept at the defect, 39 levels moved by 0.05 eV (root mean square; 4% of that gap), and 81 formation energies by 0.06, but 20 others, in which more than five atoms move over 0.5 Å, by 0.18 (15%). At the same structures, 16 r²SCAN levels differed in VASP by 0.04 eV, and 40 formation energies by 0.07 (root mean squares; 3 and 5% of the gap). From each method's conduction edge, 29 levels lay on average 0.57 eV higher in r²SCAN than in the RPA with G₀W₀'s edge, and 0.40 higher in HSE06 (19 and 14% of G₀W₀'s gap). DD-PBE0's and HISS's differed from the RPA's by 2 and 5% of it (root mean squares), though their gaps are 17% wider. Those tests were made before starts that rearrange the film were added at −1. With about twice the starts, that form's energy then stayed within 0.05 eV at 11 of 16 sites, fell at two, by up to 0.7 eV (about half of r²SCAN's gap), and rose at three, by up to 0.5. In cells eight times as large, 20 forms with two electrons trapped beside one H were relaxed again too. Five of the nine whose filled level lay over r²SCAN's conduction edge or within 0.3 eV of it gave them to the band, but none of 11 deeper ones. With their electrons kept, their levels moved by 0.05 eV (root mean square; 3% of r²SCAN's gap). ", "lab_check": "We found no measured thermodynamic level or formation energy of this defect in an amorphous film, so those and their trends with composition are unchecked. In crystalline ZnO, r²SCAN makes H on an O site a shallow donor, as is observed. Five of hydrogen's harmonic wavenumbers in crystalline ZnO and In₂O₃ were 5.3% from measured ones in r²SCAN (root mean square, with the stretches' anharmonicity taken out), which just misses our bar of 5%. This defect's two were 8% low and 5% high. HSE06's gap of amorphous InGaZnO₄ is 21% under measured ones, and DD-PBE0's and HISS's are 8 to 9% over.", "cell": {"atoms": "In36 Ga12 Zn24 O96", "side_Å": 12.86, "film's_density_g/cm³": 6.19}, "site": "cell 6, site 94 (In2GaZn), an O that was chosen at random, apart from its cell's others", "that_O_in_the_perfect_film": {"its_metals_(and_how_many_O_each_has)": "Ga at 1.98 Å (5 O), Zn at 1.99 Å (4 O), In at 2.16 Å (6 O), In at 2.26 Å (7 O)", "Bader_charge_e": -1.3, "electron's_potential_energy_over_the_mean_at_O_eV": 0.18, "atoms_within_3.5_Å_xyz": "O 0.00 0.00 0.00; Ga 1.36 -0.60 1.32; Zn -0.50 -0.89 -1.71; In -1.75 -0.83 0.95; In -0.66 2.03 0.74; O 1.19 1.26 1.95; O 0.34 -2.23 1.49; O -2.63 1.12 0.03; O -1.38 0.53 2.51; O -2.15 -1.81 -0.91; O -0.53 2.56 -1.43; O 2.84 -0.88 0.33; O 0.89 -2.29 -1.84; Zn 2.59 -1.10 -1.53; O -1.19 0.42 -2.95"}, "cell's_gap_eV": {"r²SCAN": 1.11, "HSE06": 2.2, "DD-PBE0": 2.98, "HISS": 3.09, "HSE06, relaxed": 2.25}, "calculated_static_permittivity_in_the_correction": 13.9, "charges": [{"charge": "+1", "starting_structures": "28", "hydrogen_is": "H on metal", "hydrogen": [{"nearest_O_Å": 2.642, "its_metals": "Zn at 1.71 Å (3 O), In at 2.07 Å (5 O)", "Bader_charge_e": -0.48}], "from_the_chosen_site_Å": 0.32, "film's_change": {"furthest_move": "Ga by 0.35 Å"}, "atoms_within_3.5_Å_xyz": "H 0.00 0.00 0.00; Zn -0.40 -0.81 -1.46; In -1.49 -0.76 1.21; Ga 1.75 -0.67 1.77; In -0.69 2.28 1.05; O 0.44 -2.00 1.66; O 1.29 1.14 2.01; O -2.00 -1.73 -0.63; O -2.46 1.23 0.26; O -0.37 2.59 -1.12; O 1.02 -2.19 -1.59; O -1.05 0.50 -2.70; O -1.23 0.75 2.65; Zn 2.74 -1.03 -1.27; O 3.06 -0.87 0.58; In 0.82 1.75 -2.77; O 2.28 0.36 -2.50", "H's_wavenumbers_cm⁻¹": [1286, 919, 750], "formation_energy_eV": {"r²SCAN": 2.77, "HSE06": 2.75, "DD-PBE0": 3.1, "HISS": 3.34, "HSE06, relaxed": 2.74}, "of_which_the_images'_correction_in_r²SCAN_eV": 0.1, "to_add_for_a_free_energy_eV": {"for its O, against 0.2 bar of O₂": {"100 °C": -0.39}, "for its H, against 0.05 bar of H₂": {"100 °C": 0.3, "250 °C": 0.42}, "note": "Those two gases can't be in equilibrium together. In H₂, water sets a far lower potential for O, which wasn't calculated."}}, {"charge": "0", "starting_structures": "10, of which 9 gave electrons to the conduction band", "hydrogen_is": "H on metal", "hydrogen": [{"nearest_O_Å": 2.473, "its_metals": "Zn at 1.69 Å (3 O), In at 1.97 Å (5 O)", "Bader_charge_e": -0.46}], "trapped_electrons": {"of_the_highest_filled_level": "Ga with 3 O has 24% (and gains 0.57 e), Zn with 3 O has 14% (and gains 0.19 e)", "closest_of_those_metals": "Ga–Zn at 2.88 Å, against 3.14 in the perfect film"}, "from_the_chosen_site_Å": 0.46, "film's_change": {"furthest_move": "O by 3.16 Å", "move_over_0.5_Å": "2 O and 2 Zn", "bonds_broken": "1 Ga–O and 3 Zn–O", "bonds_made": "1 In–O and 3 Zn–O"}, "trapped_electrons'_Kohn–Sham_level_eV": {"r²SCAN": -0.97, "HSE06": -1.67, "DD-PBE0": -2.43, "HISS": -2.43, "HSE06, relaxed": -1.62}, "formation_energy_eV": {"r²SCAN": 5.66, "HSE06": 5.67, "DD-PBE0": 5.7, "HISS": 6.13, "HSE06, relaxed": 5.65}}, {"charge": "−1", "starting_structures": "104, of which 79 gave electrons to the conduction band, 1 went to another place or bonding and 2 trapped their charge elsewhere in the film", "hydrogen_is": "H on metal", "hydrogen": [{"nearest_O_Å": 2.473, "its_metals": "Zn at 1.69 Å (3 O), In at 1.95 Å (4 O)", "Bader_charge_e": -0.47}], "trapped_electrons": {"of_the_highest_filled_level": "Ga with 3 O has 21% (and gains 0.83 e), Zn with 3 O has 17% (and gains 0.40 e)", "closest_of_those_metals": "Ga–Zn at 2.46 Å, against 3.14 in the perfect film"}, "from_the_chosen_site_Å": 0.51, "film's_change": {"furthest_move": "O by 3.16 Å", "move_over_0.5_Å": "2 O, 2 Zn and 1 Ga", "bonds_broken": "1 In–O, 1 Ga–O and 3 Zn–O", "bonds_made": "1 In–O and 3 Zn–O"}, "atoms_within_3.5_Å_xyz": "H 0.00 0.00 0.00; Zn -0.25 -0.87 -1.43; In -1.05 -0.97 1.33; In -0.38 2.21 1.02; O 1.40 1.05 1.75; O -1.89 -1.71 -0.52; O 0.81 -2.09 1.62; Ga 2.28 -0.72 1.42; O -2.30 1.55 0.23; O -0.05 2.57 -1.15; O -0.77 0.48 -2.70; O -1.04 0.66 2.65; O 1.14 -2.21 -1.61; Zn 3.08 -0.87 -0.90; In -2.07 1.97 -1.85; In 1.13 1.70 -2.76", "H's_wavenumbers_cm⁻¹": [1395, 1123, 705], "trapped_electrons'_Kohn–Sham_level_eV": {"r²SCAN": -0.72, "HSE06": -1.39, "DD-PBE0": -2.14, "HISS": -2.02, "HSE06, relaxed": -1.44}, "formation_energy_eV": {"r²SCAN": 5.23, "HSE06": 4.99, "DD-PBE0": 4.67, "HISS": 5.05, "HSE06, relaxed": 4.94}, "of_which_the_images'_correction_in_r²SCAN_eV": 0.06, "to_add_for_a_free_energy_eV": {"for its O, against 0.2 bar of O₂": {"100 °C": -0.39}, "for its H, against 0.05 bar of H₂": {"100 °C": 0.32}, "note": "Those two gases can't be in equilibrium together. In H₂, water sets a far lower potential for O, which wasn't calculated."}}], "level_(+1/−1)_from_the_conduction_edge_eV": {"r²SCAN": 1.23, "HSE06": 1.12, "DD-PBE0": 0.79, "HISS": 0.86, "HSE06, relaxed": 1.1}, "stable_charge_at_the_conduction_edge,_before_any_hop": {"r²SCAN": "+1", "HSE06": "+1", "DD-PBE0": "+1", "HISS": "+1", "HSE06, relaxed": "+1"}, "those_methods_agree_on_it": true, "formation_energy_of_this_site's_vacancy_with_no_H,_before_any_settling_elsewhere,_by_charge_eV": {"+2": {"r²SCAN": 2.32, "HSE06": 2.44, "DD-PBE0": 3.14, "HISS": 3.49, "HSE06, relaxed": 2.5}}, "energy_of_filling_it_from_H₂,_for_each_H,_with_electrons_at_the_conduction_edge_eV": {"from charge +2 to +1": {"r²SCAN": 0.45, "HSE06": 0.31, "DD-PBE0": -0.05, "HISS": -0.15, "HSE06, relaxed": 0.24}}, "notes": ["At charge −1, the film doesn't go back once the defect is undone, but in r²SCAN stays 1.14 eV over where it began."], "note_on_the_runs": "A run of rough relaxations has up to four, with the time of all and the steps of the longest.", "run_times": ["rough r²SCAN relaxations of a search, in our DFT code, 14 runs (168 atoms): 51 to 525 s each on 8 vCPUs (AMD EPYC, Intel Xeon).", "relaxations with a learned potential, and not DFT (168 atoms): 7 s on one shared H100.", "rough r²SCAN relaxations of a search, in our DFT code, 41 runs (168 atoms): 171 to 1,956 s each on 4 vCPUs (AMD EPYC, AMD EPYC 9755, Intel Xeon).", "r²SCAN relaxation and single point, in our DFT code, 5 runs (168 atoms): 220 to 354 s each on 8 vCPUs (AMD EPYC, AMD EPYC 9755).", "single points in HSE06, DD-PBE0, HISS, with the search for lower states, in our DFT code, 2 runs (168 atoms): 38 to 40 s each on one H200.", "HSE06 relaxation and single point, in our DFT code, 2 runs (168 atoms): 32 to 33 s each on one H200.", "r²SCAN force constants by finite differences, in our DFT code, 3 runs (168 atoms): 245 to 253 s each on 8 vCPUs (AMD EPYC, AMD EPYC 9755).", "single points in HSE06, DD-PBE0, HISS, with the search for lower states, in our DFT code, 2 runs (168 atoms): 61 to 196 s each on one H100.", "HSE06 relaxation and single point, in our DFT code, 2 runs (168 atoms): 23 to 78 s each on one H100.", "the molecule O₂ in each method, in our DFT code (2 atoms): 46 s on one H200.", "the molecule H₂ in each method, in our DFT code (2 atoms): 46 s on one H200.", "single points in r²SCAN, HSE06, DD-PBE0, HISS, with the search for lower states, in our DFT code (168 atoms): 137 s on one H200.", "single points in HSE06, with the search for lower states, in our DFT code (168 atoms): 41 s on one H200."]}